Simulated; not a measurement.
{"formula": "InGa2NpI6", "space_group": "R3", "property": "magnetic ground state among collinear orders", "method": {"name": "r²SCAN+U (U = 1 eV on Np)", "program": "dft", "known_error": "Our tests don't give its error for the magnetic order of a compound of Np or Pu, and it can choose the wrong order, or give one to a crystal that really has none."}, "notes": ["The moments are spins alone, and a site's is that within a sphere whose radius is about 0.4 of its atom's shortest bond.", "The values with spin–orbit coupling rest on a further run, with no atom moved and the spins started along c. All the others leave it out. A small change in an actinide's spin doesn't show that the coupling matters little.", "The moments on neptunium are the spins alone, without the orbital moment, which opposes the spin and is usually as large or larger. The real moments on neptunium, and their order, may be quite different, or they may vanish."], "caution": "Some of these results are doubtful; see the notes after them.", "values": {"magnetic_order": "ferromagnetic", "kind_of_order_is_decided_in_this_method": false, "net_moment_μB_per_formula_unit": 4.0, "magnetisation_T": 0.11, "site_moments_μB": {"Np": 3.86}, "with_spin_orbit": {"sizes_of_spin_moments_μB": {"Np": 3.74}, "net_spin_moment_μB_per_formula_unit": 3.89}, "without_it_on_the_same_k_points": {"sizes_of_spin_moments_μB": {"Np": 3.86}, "net_spin_moment_μB_per_formula_unit": 4.0}, "list_of_orders": [{"order": "spins opposed in 2/3 of the Np–Np pairs at 8.19 Å and 1/3 at 8.92 Å", "energy_meV_per_magnetic_atom": -0.1}, {"order": "spins opposed in none of the Np–Np pairs at 8.19 Å and all at 8.92 Å", "energy_meV_per_magnetic_atom": 0.0}, {"order": "parallel spins", "energy_meV_per_magnetic_atom": 0}, {"order": "spins opposed in 2/3 of the Np–Np pairs at 8.19 Å and 2/3 at 8.92 Å", "energy_meV_per_magnetic_atom": 0.1}]}, "structure": {"cell": {"a": 8.192, "c": 22.7}, "sites": [["In", "3a", 0, 0, 0], ["Ga", "3a", 0, 0, 0.1858], ["Ga", "3a", 0, 0, 0.6922], ["Np", "3a", 0, 0, 0.5077], ["I", "9b", 0.0209, 0.339, 0.1002], ["I", "9b", 0.0496, 0.6949, 0.2628]], "relaxed_in": "r²SCAN+U (U = 1 eV on Np)", "starting_structure": "a calculated one from the Alexandria database"}, "ground_state": {"method": "r²SCAN+U", "program": "dft", "energy_above_hull_meV_per_atom": 85}, "notes_on_the_results": {"notes": ["By their coarse meshes of k-points, the list's energies can be several meV off.", "The magnetic order is undecided, since the lowest states are too close to rank with confidence. One of them has opposed spins and no net moment, and the values are for another. The spins lie 8.2 Å or more apart and hardly couple, so they would be paramagnetic at all but the lowest temperatures.", "This is the lowest state found from four collinear starts. The list's distances and energies, per Np, are from rougher runs with fewer k-points, on the structure relaxed from parallel spins. With the full k-points, and relaxed only where that promised a gain, the best other state lies 0.1 meV per Np higher. The gap depends on the order: in r²SCAN+U and on the same k-points, another state, with opposed spins and no net moment, has a gap that is 0.09 eV wider.", "The electrons with a U may settle in several states, and this is the lowest that a search found in this cell."]}}